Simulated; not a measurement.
{"formula": "Ni2AlO2(BO3)", "space_group": "Pbam", "property": "electronic permittivity and Born charges", "method": {"name": "HSE06 perturbation theory, with the ions held, on the structure from r²SCAN+U (U = 2.4 eV on Ni), in its magnetic order", "program": "dft", "known_error": "In our tests of HSE06 on 15 magnetic insulators, beside four in which it gave no value or didn't finish, the electronic permittivity was typically 6% from the measured one, and no crystal's mean error was much over 10%, except in two compounds of Eu, whose values were 20 and 51% too high."}, "notes": ["The indices and the reflectance, at normal incidence, hold well below the gap and above the vibrations, and the polarisability is by Clausius and Mossotti's relation. A single permittivity is a mean over directions, and the single index and the reflectance follow from the mean electronic permittivity. The principal indices are listed lowest first, and the birefringence is their spread.", "Tensors have x along a and y in the plane of a and b, and a Born tensor is that of the atom at its site's listed position, with a row for each direction of the field. An element's sites are numbered in the structure's order.", "The structure's stability wasn't tested in HSE06.", "The remaining notes are on the crystal's structure and ground state.", "In our tests on oxides of divalent Mn or Ni, the gap in r²SCAN with a U was mostly too narrow, by up to 1.8 eV.", "r²SCAN+U can choose the wrong magnetic order, or give one to a crystal that really has none."], "structure": {"cell": {"a": 9.232, "b": 12.014, "c": 2.891}, "sites": [["Ni", "2a", 0, 0, 0], ["Ni", "2d", 0, 0.5, 0.5], ["Ni", "4g", 0.0041, 0.2799, 0], ["Al", "4h", 0.2384, 0.8857, 0.5], ["B", "4h", 0.2328, 0.139, 0.5], ["O", "4g", 0.1147, 0.8569, 0], ["O", "4g", 0.1278, 0.4215, 0], ["O", "4h", 0.1192, 0.6402, 0.5], ["O", "4h", 0.1573, 0.0394, 0.5], ["O", "4h", 0.1611, 0.2397, 0.5]], "relaxed_in": "r²SCAN+U (U = 2.4 eV on Ni)", "starting_structure": "a calculated one from the Materials Project"}, "values": {"electronic_permittivity": 3.6, "refractive_index": 1.9, "principal_refractive_indices": [1.835, 1.913, 1.941], "birefringence": 0.106, "reflectance_below_the_gap": 0.096, "electronic_polarisability_Å3_per_formula_unit": 8.88, "electronic_permittivity_tensor": [[3.77, 0, 0], [0, 3.66, 0], [0, 0, 3.37]], "born_charges_e": [{"site": "Ni1", "mean": 2.04, "tensor": [[2.3, -0.12, 0], [-0.03, 1.89, 0], [0, 0, 1.94]]}, {"site": "Ni2", "mean": 2.03, "tensor": [[1.82, 0.15, 0], [-0.05, 2.16, 0], [0, 0, 2.1]]}, {"site": "Ni3", "mean": 2.07, "tensor": [[2.17, -0.04, 0], [0.04, 2.06, 0], [0, 0, 1.98]]}, {"site": "Al", "mean": 3.13, "tensor": [[3.29, -0.05, 0], [-0.19, 2.92, 0], [0, 0, 3.19]]}, {"site": "B", "mean": 2.35, "tensor": [[3.21, -0.05, 0], [0.05, 3.01, 0], [0, 0, 0.83]]}, {"site": "O1", "mean": -1.88, "tensor": [[-1.94, -0.08, 0], [-0.11, -2.0, 0], [0, 0, -1.72]]}, {"site": "O2", "mean": -2.03, "tensor": [[-2.07, 0.13, 0], [0.16, -1.75, 0], [0, 0, -2.26]]}, {"site": "O3", "mean": -1.86, "tensor": [[-2.76, 0.03, 0], [0.04, -1.55, 0], [0, 0, -1.27]]}, {"site": "O4", "mean": -1.91, "tensor": [[-2.0, -0.52, 0], [-0.52, -2.36, 0], [0, 0, -1.37]]}, {"site": "O5", "mean": -1.9, "tensor": [[-1.96, 0.61, 0], [0.46, -2.34, 0], [0, 0, -1.4]]}]}, "ground_state": {"method": "r²SCAN+U", "program": "dft", "energy_above_hull_meV_per_atom": 0, "magnetic_order": "antiferromagnetic"}, "run_times": {"this_property": ["HSE06 single point (36 atoms, 8 k-points, spin-polarised): 24 s on 16 vCPUs (AMD EPYC).", "HSE06 DFPT permittivity and Born charges with their ground state (36 atoms, 8 k-points, further k-points of its own for the field's response, spin-polarised): 5.2 min on 16 vCPUs (AMD EPYC).", "Together these used 90 vCPU-minutes."]}}